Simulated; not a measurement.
{"formula": "CaYCo4", "space_group": "F-43m", "property": "relaxed structure and formation energy", "method": {"name": "r²SCAN", "program": "dft", "known_error": "On magnetic metals in our tests, it missed measured formation enthalpies by 0.08 eV per atom and volumes by 2% on average. Its competing phases and elements may have used any of our builds. Put on one zero, their energies agreed within 0.13 meV per atom in nine of ten, but about one magnetic run in fifty ended in another state."}, "notes": ["A learned potential took the relaxation's first steps, and DFT finished it. No distortion of lower symmetry was looked for, except any that an order of spins or orbitals brings, so the crystal may be unstable against one.", "The hull is built from a list of measured and predicted phases of these elements, in the same method. Most of those were relaxed by a learned potential and then loosely by DFT, which in a few left the potential's cell as it was.", "In our tests the cohesive energies of 22 transition metals missed by 0.4 eV per atom on average, and a compound carries its elements' errors in proportion.", "The states at the Fermi level are averaged over about 0.1 eV.", "Our list of phases has no other structure of this formula, so none was compared.", "r²SCAN puts the magnetic metals Cr, Fe and Co too low in energy beside many of their compounds, so one that has been made can seem unstable, most of all where that element is among its competing phases. In our tests, the formation energies of CoSb, Co₂P, Zr₂Co, HfCo₂, FeGe, FeSi and Cr₃Si lay about 0.1 to 0.2 eV per atom above measured ones, but those of Pt's alloys with Cr or Fe (CrPt₃, FePt, FePt₃ and Fe₃Pt) lay about as far below.", "r²SCAN can give a metal moments that are too large, or that the real one lacks, and can choose the wrong order."], "structure": {"cell": {"a": 7.189}, "sites": [["Ca", "4a", 0, 0, 0], ["Y", "4c", 0.25, 0.25, 0.25], ["Co", "16e", 0.6243, 0.6243, 0.6243]], "relaxed_in": "r²SCAN", "before_relaxation": {"source": "a calculated one from the Alexandria database", "space_group": "F-43m", "cell": {"a": 7.209}, "sites": [["Ca", "4a", 0, 0, 0], ["Y", "4c", 0.25, 0.25, 0.25], ["Co", "16e", 0.6247, 0.6247, 0.6247]]}}, "values": {"formation_energy_eV_per_atom": 0.049, "energy_above_hull_meV_per_atom": 141, "cohesive_energy_eV_per_atom": 4.14, "band_gap_eV": 0.0, "states_at_fermi_level_per_eV_per_atom": 1.23, "unenhanced_sommerfeld_coefficient_mJ_per_K2_per_mol_of_atoms": 2.9, "density_g_per_cm3": 6.52, "volume_Å3_per_atom": 15.48, "magnetic_order": "ferromagnetic", "kind_of_order_is_decided_in_this_method": true, "net_moment_μB_per_formula_unit": 4.93, "dimensions_of_bonding": 3, "is_polar": false, "nearest_neighbours_Å": {"Co–Co": 2.53, "Ca–Co": 2.98, "Y–Co": 2.98}, "neighbours": {"Ca": "12 Co at 2.98 Å and 4 Y at 3.11 Å", "Y": "12 Co at 2.98 Å and 4 Ca at 3.11 Å", "Co": "6 Co (3 at 2.53 and 3 at 2.56 Å), 3 Y at 2.98 Å and 3 Ca at 2.98 Å [icosahedron]"}, "lowest_mixture_of_other_formulas": [{"formula": "Y3Co8", "space_group": "Im-3m", "share_of_atoms": 0.513, "formation_energy_eV_per_atom": -0.14, "structure_is_by_analogy": true}, {"formula": "YCo11", "space_group": "I4_1/amd", "share_of_atoms": 0.32, "formation_energy_eV_per_atom": -0.06, "structure_is_from": "our own calculations"}, {"formula": "Ca", "share_of_atoms": 0.167}], "energy_above_that_mixture_meV_per_atom": 141, "lower_form_from_the_search_of_magnetic_orders": {"space_group": "R3m", "cell": {"a": 5.023, "c": 12.79}, "sites": [["Ca", "3a", 0, 0, 0], ["Y", "3a", 0, 0, 0.248], ["Co", "3a", 0, 0, 0.6233], ["Co", "9b", 0.1659, 0.8341, 0.4576]]}}, "notes_on_the_results": {"notes": ["The search of magnetic orders also led to another form, with space group R3m and 15.53 Å³ per atom, which is 4 meV per atom lower. That form is ferromagnetic, with moments of up to 1.71 μB within atomic spheres.", "Neighbours in that form: Ca has 12 Co (3 at 2.95, 6 at 2.97 and 3 at 3.04 Å) and 4 Y (3 at 3.10 and 1 at 3.17 Å). Y has 12 Co (3 at 2.95, 6 at 2.97 and 3 at 3.04 Å) and 4 Ca (3 at 3.10 and 1 at 3.17 Å). Co1 has 6 Co (3 at 2.56 and 3 at 2.59 Å), 3 Y at 2.95 Å and 3 Ca at 2.95 Å [icosahedron]. Co2 has 6 Co at 2.50 to 2.59 Å, 3 Y (2 at 2.97 and 1 at 3.04 Å) and 3 Ca (2 at 2.97 and 1 at 3.04 Å) [icosahedron].", "The other values and the later notes are of the crystal, and not of that form.", "The formation energy is relative to fcc Ca, hcp Y (ferromagnetic in r²SCAN, unlike the real metal; the moments lower that metal by about 40 meV per Y atom) and ferromagnetic fcc Co (lower in r²SCAN than its usual form)."]}, "run_times": {"relaxation_and_ground_state": ["The learned potential PET-OMat, first guess at the structure, which DFT may not use (6 atoms): 8 s on 4 vCPUs (Intel Xeon).", "r²SCAN single point, 3 runs (6 atoms, spin-polarised): from 15 s (5×5×5 k-mesh) to 42 s (7×7×7 k-mesh, light settings) on 4 vCPUs (Intel Xeon), summing to 74 s.", "r²SCAN relaxation (6 atoms, 432 k-points, spin-polarised, 6 steps): 20 s on 4 vCPUs (Intel Xeon).", "r²SCAN relaxation, 4 runs (12 atoms, spin-polarised): from 17 s (242 k-points, 6 steps) to 50 s (200 k-points, 4 steps) on 16 vCPUs, summing to 2.1 min.", "r²SCAN single point, 11 runs: from 5 s (6 atoms, 7×7×7 k-mesh, light settings) to 56 s (12 atoms, 256 k-points, spin-polarised, light settings) on 4 vCPUs (Intel Xeon), summing to 4.2 min.", "r²SCAN single point, 2 runs (12 atoms, 500 k-points, spin-polarised): 21 to 27 s each on 16 vCPUs (Intel Xeon).", "r²SCAN single point with band energies (6 atoms, 1,024 k-points, bands at 96 k-points, spin-polarised): 41 s on 4 vCPUs (Intel Xeon).", "Together these used 73 vCPU-minutes."]}}